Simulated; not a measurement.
{"formula": "PrSbO4", "space_group": "P2_1/c", "property": "electric field gradients and quadrupole couplings", "method": {"name": "r²SCAN", "program": "our DFT code", "known_error": "In our tests on 74 crystals, 83 quadrupole couplings of various elements lay typically 10% from the measured ones, and within 25% four times in five, though small ones can be far off."}, "notes": ["The gradients are for atoms at rest. Vzz is the tensor's principal value of largest size. A coupling is the size of eQVzz/h, for the isotope's tabulated quadrupole moment Q (Stone, IAEA, INDC(NDS)-0833, 2021). A site's number counts its element's sites in the structure's order.", "Spin–orbit coupling is left out, which can move the gradients at and beside Sb. In our tests it moved some heavy elements' by next to nothing, and Bi's in Bi₂Se₃ by over half.", "Any hyperfine field from the 4f moments of Pr is left out.", "The remaining notes are on the crystal's structure and ground state.", "Pr is calculated as trivalent, with its 4f electrons held in the core, so their moment and levels are left out. Its PAW file is pslibrary's, regenerated with an added f projector that was set by agreement with VASP.", "Pr's filled 4f level can really lie above the anions' bands, and narrow the gap greatly.", "The gap in r²SCAN is usually too narrow, unless a real 4f level lies inside it.", "The ground state's values with spin–orbit coupling are our DFT code's without it, plus the changes that VASP finds in r²SCAN, since our DFT code can't add it with our PAW files that hold 4f electrons in the core."], "caution": "Some of these results are doubtful; see the notes after them.", "structure": {"cell": {"a": 5.361, "b": 5.067, "c": 13.429, "beta": 108.49}, "sites": [["Pr", "4e", 0.152, 0.1868, 0.1629], ["Sb", "4e", 0.4158, 0.2479, 0.4296], ["O", "4e", 0.0804, 0.1246, 0.3338], ["O", "4e", 0.2544, 0.5633, 0.476], ["O", "4e", 0.3655, 0.0728, 0.558], ["O", "4e", 0.4838, 0.0995, 0.8097]], "relaxed_in": "r²SCAN", "starting_structure": "a calculated one from the Materials Project"}, "values": {"sites": {"Pr": {"Vzz_1e21_V_per_m2": null}, "Sb": {"Vzz_1e21_V_per_m2": -4.65, "asymmetry": 0.83, "Vzz_axis": "towards a neighbouring O", "isotope": "121Sb", "quadrupole_coupling_size_MHz": 61.1, "highest_NQR_line_MHz": 16.6}, "O1": {"Vzz_1e21_V_per_m2": 8.19, "asymmetry": 0.26, "isotope": "17O", "quadrupole_coupling_size_MHz": 5.07, "highest_NQR_line_MHz": 1.5}, "O2": {"Vzz_1e21_V_per_m2": -6.92, "asymmetry": 0.9, "isotope": "17O", "quadrupole_coupling_size_MHz": 4.28, "highest_NQR_line_MHz": 1.15}, "O3": {"Vzz_1e21_V_per_m2": -8.23, "asymmetry": 0.74, "isotope": "17O", "quadrupole_coupling_size_MHz": 5.1, "highest_NQR_line_MHz": 1.41}, "O4": {"Vzz_1e21_V_per_m2": 8.98, "asymmetry": 0.11, "isotope": "17O", "quadrupole_coupling_size_MHz": 5.56, "highest_NQR_line_MHz": 1.66}}}, "ground_state": {"method": "r²SCAN", "program": "our DFT code", "energy_above_hull_meV_per_atom": 8, "magnetic_order_without_4f_moments": "none"}, "notes_on_the_results": {"notes": ["In 10²¹ V/m², Vzz comes out as +9.92 (asymmetry 0.95) at Pr. That isn't given as a value, since the 4f electrons are frozen as a round shell, which leaves out their own gradient.", "By Löwdin's projections, Sb's p orbital along the axis of Vzz holds 0.59 electrons, and the two across it 0.60 each on average. These counts move charge from anions to cations, so they compare only between sites with like neighbours, and to about 0.03 electron. In our tests an imbalance of under 0.2 electron followed the gradient poorly.", "Where the asymmetry is near 1, Vzz's sign and axis say little.", "The remaining notes are on the crystal's structure and ground state.", "The crystal lies 8 meV per atom above another structure of this formula, one from the Materials Project in space group P2_1/c too but with its atoms arranged differently."]}, "run_times": {"this_property": ["Our DFT code, r²SCAN single point with electric field gradients (24 atoms, 120 k-points): 12 s on 16 vCPUs (AMD EPYC).", "Our DFT code, r²SCAN single point (24 atoms, 120 k-points): 22 s on 16 vCPUs (AMD EPYC).", "Together these used 9.1 vCPU-minutes."]}}